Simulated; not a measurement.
{"formula": "Li2BaP4", "space_group": "Fddd", "property": "relaxed structure and formation energy", "method": {"name": "r²SCAN", "program": "dft", "known_error": "On compounds other than oxides and halides in our tests, it missed measured formation enthalpies by 0.06 eV per atom and volumes by 1.6% on average. Its competing phases and elements may have used any of our builds. Put on one zero, their energies agreed within 0.13 meV per atom in nine of ten, but about one magnetic run in fifty ended in another state."}, "notes": ["The hull is built from a list of measured and predicted phases of these elements, in the same method. Most of those were relaxed by a learned potential and then loosely by DFT, which in a few left the potential's cell as it was.", "The formation energy is relative to bcc Li, bcc Ba and black P (measured enthalpies usually start from red P or else from white P, which lies higher).", "Our list of phases has no other structure of this formula, so none was compared."], "caution": "Some of these results are doubtful; see the notes after them.", "structure": {"origin_choice": 2, "cell": {"a": 6.293, "b": 11.378, "c": 16.034}, "sites": [["Li", "16g", 0.125, 0.125, 0.491], ["Ba", "8a", 0.125, 0.125, 0.125], ["P", "32h", 0.0074, 0.3101, 0.5738]], "relaxed_in": "r²SCAN", "before_relaxation": {"source": "a guess, made by putting other elements into another crystal's structure, and relaxing or resizing it with learned potentials", "space_group": "Fddd", "origin_choice": 2, "cell": {"a": 5.686, "b": 10.593, "c": 19.649}, "sites": [["Li", "16g", 0.125, 0.125, 0.5024], ["Ba", "8a", 0.125, 0.125, 0.125], ["P", "32h", 0.0388, 0.3161, 0.5754]]}}, "values": {"formation_energy_eV_per_atom": -0.792, "energy_above_hull_meV_per_atom": 2, "cohesive_energy_eV_per_atom": 3.47, "band_gap_eV": 0.0, "states_at_fermi_level_per_eV_per_atom": 0.015, "unenhanced_sommerfeld_coefficient_mJ_per_K2_per_mol_of_atoms": 0.04, "density_g_per_cm3": 3.18, "volume_Å3_per_atom": 20.5, "magnetic_order": "none", "dimensions_of_bonding": 3, "is_polar": false, "nearest_neighbours_Å": {"P–P": 2.21, "Li–P": 2.6, "Ba–P": 3.3}, "neighbours": {"Li": "6 P (2 at 2.60, 2 at 2.64 and 2 at 2.90 Å)", "Ba": "8 P (4 at 3.30 and 4 at 3.38 Å) [4 more P at 3.75 Å]", "P": "2 P at 2.21 and 2.23 Å (120° apart), 3 Li (1 at 2.60, 1 at 2.64 and 1 at 2.90 Å) and 2 Ba at 3.30 and 3.38 Å"}, "shortest_distances_of_other_pairs_Å": {"Li–Li": 3.26, "Li–Ba": 3.74}, "lowest_mixture_of_other_formulas": [{"formula": "BaP3", "space_group": "C2/m", "share_of_atoms": 0.571, "formation_energy_eV_per_atom": -0.837, "structure_is_from": "the Materials Project"}, {"formula": "Li3P", "space_group": "P6_3/mmc", "share_of_atoms": 0.286, "formation_energy_eV_per_atom": -0.799, "structure_is_from": "the Materials Project"}, {"formula": "LiP", "space_group": "P2_1/c", "share_of_atoms": 0.143, "formation_energy_eV_per_atom": -0.612, "structure_is_from": "the Materials Project"}], "energy_above_that_mixture_meV_per_atom": 2}, "notes_on_the_results": {"notes": ["DFT reaches this structure both by itself and after a learned potential has taken the relaxation's first steps. No distortion of lower symmetry was looked for, except any that an order of spins or orbitals brings, so the crystal may be unstable against one.", "The states at the Fermi level are averaged over about 0.1 eV. The mesh of k-points doesn't resolve so few, so they and the Sommerfeld coefficient are only rough.", "The crystal's relaxation moved far from the starting structure.", "Through its 6 P, Li shares edges with 4 Li and 5 Ba, and corners with 4 Li (Li–P–Li 139°) and 2 Ba. Through its 8 P, Ba shares edges with 10 Li and 4 Ba, and corners with 4 Li.", "No moments survive from a start with parallel spins.", "Any gap is under 0.05 eV, as the valence and conduction bands touch or nearly do. They are at most 0.03 eV apart.", "Its bands, in r²SCAN, touch or overlap only slightly, and that functional can close a real gap."]}, "run_times": {"relaxation_and_ground_state": ["The learned potential PET-MAD, first guess at the structure, which DFT may not use (14 atoms): 15 s on 4 vCPUs (Intel Xeon).", "r²SCAN single point, 4 runs (14 atoms): from 8 s (108 k-points, light settings) to 13 s (48 k-points, spin-polarised) on 4 vCPUs (AMD EPYC), summing to 44 s.", "r²SCAN single point (14 atoms, 324 k-points): 11 s on 16 vCPUs (Intel Xeon).", "r²SCAN relaxation, 2 runs (14 atoms): 5 s (75 k-points, 7 steps) and 9 s (144 k-points, 2 steps) on 16 vCPUs.", "r²SCAN relaxation, 2 runs (14 atoms): 7 s (32 k-points, 2 steps) and 34 s (48 k-points, 11 steps) on 4 vCPUs.", "r²SCAN single point with band energies, 2 runs (14 atoms, 160 k-points): 8 s (bands at 148 k-points) and 17 s (bands at 495 k-points) on 16 vCPUs (Intel Xeon).", "r²SCAN single point with band energies, 2 runs (14 atoms, 160 k-points): 10 s (bands at 14 k-points) and 11 s (bands at 15 k-points) on 4 vCPUs (AMD EPYC).", "Together these used 21 vCPU-minutes."]}}